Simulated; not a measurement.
{"formula": "ReGa3", "space_group": "P4_2/mnm", "property": "orbital make-up of the electronic states", "method": {"name": "r²SCAN, with Löwdin's projections of the states", "program": "our DFT code", "known_error": "In our tests on 61 crystals, our DFT code and VASP agreed within 0.05 eV on a centre and 1 point on a share nine times in ten, but another choice of orbitals often changes a share by 10 to 60% of itself, and typically moves a centre by 0.1 eV, or by 0.3 for an early metal's d and 0.7 for a metal's p."}, "notes": ["Our DFT code projects the states on free atoms' orbitals, made orthogonal by Löwdin's method, and our own script averages over energy, so counts and shares are approximate.", "A shell's centre is the mean energy of the middle 80% of its filled states, over all its element's atoms, and its marks are the means around their 10% and 90% points. Its count includes its share of the bonds, so a formally empty shell has one too.", "Energies are from the Fermi level, and states are counted down to −12 eV, or −17 for Ga 4s and Ga 4p. A shell may have gaps between its marks, so its centre is a mean and needn't be a level. Weight in a distant band can pull a mark far out, and the centre too.", "Densities of states are of both spins, and are converged to about 5%, except beside narrow peaks and in dips. Those at the Fermi level are averaged over about 0.1 eV, so beside a steep edge they take in its tail.", "The rest of the states lies in shells that aren't named, such as most elements' outer s, or in no orbital, as between the atoms. Most metals' empty p shells aren't projected on, so their neighbours' counts and shares take in part of that weight.", "These states are calculated without spin–orbit coupling, which would split Re 5d."], "structure": {"cell": {"a": 6.467, "c": 7.037}, "sites": [["Re", "4f", 0.1434, 0.1434, 0], ["Ga", "4c", 0, 0.5, 0], ["Ga", "8j", 0.3334, 0.3334, 0.2562]], "relaxed_in": "r²SCAN", "starting_structure": "a calculated one from the Materials Project"}, "values": {"filled_shells": {"Re 5d": {"electrons_per_atom": 6.2, "centre_eV": -2.89, "lower_mark_eV": -5.6, "upper_mark_eV": -1.2}, "Ga 4s": {"electrons_per_atom": 1.1, "centre_eV": -6.3, "lower_mark_eV": -9.4, "upper_mark_eV": -2.7}, "Ga 4p": {"electrons_per_atom": 1.9, "centre_eV": -3.73, "lower_mark_eV": -8.3, "upper_mark_eV": -0.9}}, "states_at_the_fermi_level_per_eV_per_atom": 0.53, "mean_states_per_eV_per_atom_in_ranges_from_the_fermi_level": {"−1.5 to 0 eV": 0.31, "−0.3 to 0 eV": 0.6, "0 to 0.3 eV": 0.51, "0 to 1.5 eV": 0.31}, "shares_at_the_fermi_level_percent": {"Ga 4p": 48, "Re 5d": 45, "Ga 4s": 5, "the rest": 2}, "states_at_the_fermi_level_per_eV_per_atom_of_its_element": {"Re 5d": 0.94, "Ga 4s": 0.036, "Ga 4p": 0.34}}, "ground_state": {"method": "r²SCAN", "program": "our DFT code", "energy_above_hull_meV_per_atom": 42, "magnetic_order": "none"}, "notes_on_the_results": {"notes": ["Within 1.5 eV of the Fermi level the density of states, per eV and atom and averaged over about 0.1 eV, is highest (0.98) at −1.45 eV. Unaveraged, it is under 0.002, as in a gap or a very light band, from about −0.78 to −0.53 eV."]}, "run_times": {"this_property": ["Our DFT code, r²SCAN single point with density of states (16 atoms, 180 k-points, 10×10×10 k-mesh for the density of states): 34 s on 16 vCPUs (AMD EPYC)."]}}